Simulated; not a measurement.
{"formula": "Ca3Cu2Ga9", "space_group": "Immm", "property": "optical response and colour of a metal", "method": {"name": "r²SCAN", "program": "dft", "known_error": "In our tests on 21 metals, its reflectance near 633 nm missed the measured one by 4 percentage points in the median, but by 19 to 28 in copper, TiN and AuAl₂, and in an earlier test by 38 in VN."}, "notes": ["The spectrum is that of independent particles, without local fields or spin–orbit coupling. The free electrons' damping isn't calculated, but taken as 0.1 eV. The transitions between bands are smeared by 0.1 eV, and their lifetimes, which would smooth peaks and dips, are left out.", "A reflectance is a flat surface's at normal incidence, and the colour is that of its mirror reflection in daylight. They and ε are means over polarisations. The film is free-standing and has that mean ε, and the sunlight is AM1.5G. The sphere is far smaller than the wavelength, and a value for a range is a mean over photon energy.", "The lowest plasmon is taken as the first energy at which ε₁ rises through zero with an ε₂ under 2, or under 5 if that zero is sharp. The strongest peak of energy loss can lie far higher. Over 8 eV ε₁ often grazes zero, so the plasmon can be many eV wide, and another zero could have counted. Its energy hasn't been tested against measurement."], "values": {"unscreened_plasma_energy_of_free_electrons_eV": 3.76, "least_unscreened_plasma_energy_over_polarisations_eV": 2.86, "polarisation_of_plasmon_and_onset": "along a", "lowest_plasmon_eV": 13.84, "interband_onset_eV": null, "reflectance_percent": {"450 nm": 61, "550 nm": 62, "633 nm": 63, "650 nm": 63}, "permittivity_at_633_nm": {"ε1": -6.5, "ε2": 29}, "interband_ε2": {"0.5 eV": 50, "0.75 eV": 46, "1 eV": 36, "1.25 eV": 41, "1.5 eV": 44, "2 eV": 28, "3 eV": 18, "5 eV": 5.9}, "plasmonic_quality_−ε1/ε2_at_633_nm": 0.23, "colour_CIELAB": {"L*": 83, "a*": 1, "b*": 1, "C*": 1}, "sunlight_absorbed_by_an_opaque_piece_percent": 37, "daylight_through_a_10_nm_film_percent": 17, "width_of_hyperbolic_range_eV": 0.0, "absorption_of_a_small_sphere_in_water_um2_per_um3": {"400 to 700 nm": 11, "700 to 1350 nm": 3.6}, "mean_interband_ε2_from_800_to_2500_nm": 42}, "structure": {"cell": {"a": 4.262, "b": 9.542, "c": 12.479}, "sites": [["Ca", "2a", 0, 0, 0], ["Ca", "4i", 0, 0, 0.3037], ["Cu", "4h", 0, 0.1935, 0.5], ["Ga", "2d", 0.5, 0, 0.5], ["Ga", "8l", 0, 0.282, 0.1382], ["Ga", "8l", 0, 0.3651, 0.3446]], "relaxed_in": "r²SCAN", "starting_structure": "a calculated one from the Alexandria database"}, "ground_state": {"method": "r²SCAN", "program": "dft", "energy_above_hull_meV_per_atom": 19, "magnetic_order": "none"}, "notes_on_the_results": {"notes": ["The free electrons' plasma energy is 3.76 eV (4.6 along a, 2.9 along b and 3.6 along c). The plasmon is given for light polarised along a, where the crystal conducts best. That polarisation's ε₁ first rises through zero at 1.14 eV, but with an ε₂ of 25 that is too damped to count as a plasmon. The lowest zero that is sharp, or has little loss, is the plasmon at 13.84 eV.", "Up to 8 eV, the mean ε₂ of the transitions between bands has a local peak of 44 at 1.4 eV. For light polarised along a, the ε₂ of the transitions between bands is already over 1 at 0.3 eV, the lowest energy that is looked at, so no onset is given. A clear window, in which it stays under 1 just above the plasmon, is looked for only where the plasmon lies under 5 eV.", "At 633 nm, by axis, ε is 5.2 + 19i along a, −15 + 27i along b and −9.8 + 39i along c. Depending on the polarisation, it reflects 50% along a, 70% along b and 68% along c, a contrast of 20 points.", "The absorption of a small sphere of it in water has no strong, clear peak between 0.5 and 5 eV, but rises to 87 μm² per μm³ by 5 eV. The sphere's plasmon needs ε₁ near −3.5 and a small ε₂.", "From 1.74 eV to 2.57 eV, ε₁ is negative for one polarisation and positive for another, and that is the widest of several such stretches. But to count as hyperbolic it has to be larger in size than ε₂ in both, and no such range is 0.05 eV wide. Within that stretch it comes nearest at 2.08 eV, where ε is 7.3 + 22i along a, −13 + 24i along b and −14 + 33i along c."]}, "run_times": {"this_property": ["r²SCAN single point with independent-particle optics (14 atoms, 288 k-points, 144-point k-mesh for the optics, 184 bands, k·p interpolation between the k-points): 3.4 min on 4 vCPUs (AMD EPYC)."]}}